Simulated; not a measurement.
{"formula": "In2AlN3", "space_group": "Cmc2_1", "property": "point defect", "of": {"defect": "Mg on Al's site"}, "method": {"name": "HSE06 supercell at one k-point, with the atoms held where r²SCAN left them after a search in PBEsol, and corrected for its size", "program": "VASP 6.6.1, with our DFT code for the band gap and the permittivities, and pydefect 0.10.1 for the correction", "known_error": "Only two deep acceptors' levels were checked, which were 0.06 and 0.13 eV deeper than measured; it binds localised holes less deeply than our study in r²SCAN, by up to 2 eV in the widest gaps."}, "notes": ["Charges from +1 to −1 were calculated, in a supercell of 72 atoms whose images lie 10.2 Å apart. There, at one mean-value k-point, away from Γ, VASP relaxed eleven defect structures with PBEsol, and then, with r²SCAN, the best at each charge that the defect held. A relaxation stops, often at its first step in the second functional, once it is predicted to gain under 4 meV more in the first or 8 meV in the second, and that gain is counted. One that runs out of steps may have up to 50 meV left. The size correction (after Kumagai and Oba) uses a static permittivity of 10.5 to 12.1 by axis.", "Only the nearest neighbours are listed, so longer bonds may be left out.", "The remaining notes are on the crystal's structure and ground state.", "The gap in r²SCAN is typically 20 to 30% too narrow, by our tests."], "values": {"host_band_gap_eV": 2.06, "stable_charges": [0, -1], "further_charges_may_be_stable": true, "transition_levels": [{"charges": "0/-1", "above_valence_band_eV": 0.47, "below_conduction_band_eV": 1.59}]}, "structure": {"cell": {"a": 10.206, "b": 5.874, "c": 5.442}, "sites": [["In", "8b", 0.1619, 0.1736, 0], ["Al", "4a", 0, 0.341, 0.4976], ["N", "4a", 0, 0.3681, 0.1487], ["N", "8b", 0.1512, 0.1817, 0.601]], "relaxed_in": "r²SCAN", "starting_structure": "a calculated one from the Alexandria database"}, "ground_state": {"method": "r²SCAN", "program": "our DFT code", "energy_above_hull_meV_per_atom": 12, "magnetic_order": "none"}, "notes_on_the_results": {"notes": ["VASP then ran HSE06 on three of the defect's structures and on the perfect cell, with the atoms held. Those are the states that were stable in r²SCAN or might become so, and the hybrid hasn't tested any other charge. The valence-band top is the perfect cell's highest level, moved by r²SCAN's step from its k-point to the true top, and the gap of 2.1 eV is HSE06's by our DFT code.", "As the Fermi level rises through the gap, the defect's charge goes from 0 to −1. (0/−1) lies 0.47 eV above the valence-band top and 1.59 eV below the conduction-band bottom. No positive state was found to be stable in the gap (but no starting structure put a second hole into the first one's distortion).", "Counting from the valence-band top, the study from r²SCAN's energies, in the same gap, has (0/−1) at 0.58 eV. That study's energy at a charge of 0 isn't plain r²SCAN's, whose self-interaction tends to spread a carrier. The trapped hole's energy is taken from its orbital, as calculated in the same structure without that carrier.", "At a charge of −1, it has 4 N at 2.02 Å, where Al had 4 N at 1.90 Å. At a charge of 0, with one unpaired electron and 55% of the atoms' spin on one N, it has 4 N at 2.00 to 2.17 Å, where Al had 4 N at 1.90 Å.", "With self-interaction taken out, the study in r²SCAN traps a hole 0.58 eV from the valence-band top, at a charge of 0. Methods can differ by half an eV or more on such a carrier, even on one structure."]}, "run_times": {"this_property": ["Our DFT code, r²SCAN single point (12 atoms, 72 k-points): 8 s on 4 vCPUs (Intel Xeon Platinum 8259CL).", "Our DFT code, HSE06 single point with band energies (12 atoms, 90 k-points, bands at 1 k-point): 50 s on 16 vCPUs (AMD EPYC).", "Our DFT code, r²SCAN single point with band energies (12 atoms, 150 k-points, bands at 4 k-points): 12 s on 4 vCPUs (AMD EPYC).", "Our DFT code, r²SCAN DFPT Γ-point phonons, permittivity and Born charges with their ground state (12 atoms, 144 k-points, 576-point k-mesh for the density and further k-points of its own for the field's response): 8.1 min on 4 vCPUs (Intel Xeon 6975P-C).", "pydefect, finite-size charge corrections, 16 runs: 2 to 3 s each on 4 vCPUs, summing to 33 s.", "Its runs, timed or not, include those on the perfect crystal, and the semilocal search for the defect's structures."]}}